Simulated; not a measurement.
{"formula": "BaAgAsSe3", "space_group": "C2/m", "property": "electronic permittivity and Born charges", "method": {"name": "HSE06 perturbation theory, with the ions held, on the structure from r²SCAN+rVV10", "program": "our DFT code", "known_error": "In our tests of HSE06 on 19 crystals without moments, the electronic permittivity was typically 2% from the measured one, and at worst 35% too low."}, "notes": ["The indices and the reflectance, at normal incidence, hold well below the gap and above the vibrations, and the polarisability is by Clausius and Mossotti's relation. A single permittivity is a mean over directions, and the single index and the reflectance follow from the mean electronic permittivity. The principal indices are listed lowest first, and the birefringence is their spread.", "Tensors have x along a and y in the plane of a and b, and a Born tensor is that of the atom at its site's listed position, with a row for each direction of the field. An element's sites are numbered in the structure's order.", "The remaining notes are on the crystal's structure and ground state.", "r²SCAN+rVV10 puts Cu's and Ag's filled d levels too high, so such a compound's gap is typically 0.6 to 1.1 eV too narrow, and can close."], "caution": "Some of these results are doubtful; see the notes after them.", "structure": {"cell": {"a": 10.785, "b": 7.603, "c": 8.887, "beta": 113.32}, "sites": [["Ag", "4g", 0, 0.1934, 0], ["Ba", "4i", 0.2078, 0, 0.6751], ["As", "4i", 0.4098, 0, 0.32], ["Se", "4i", 0.239, 0, 0.0578], ["Se", "8j", 0.0462, 0.2474, 0.3066]], "relaxed_in": "r²SCAN+rVV10", "starting_structure": "a calculated one from the Alexandria database"}, "values": {"electronic_permittivity": 7.11, "refractive_index": 2.67, "principal_refractive_indices": [2.543, 2.654, 2.797], "birefringence": 0.254, "reflectance_below_the_gap": 0.207, "electronic_polarisability_Å3_per_formula_unit": 26.8, "electronic_permittivity_tensor": [[7.03, 0, 0.67], [0, 7.04, 0], [0.67, 0, 7.26]], "born_charges_e": [{"site": "Ag", "mean": 1.21, "tensor": [[1.6, 0, 0.07], [0, 0.92, 0], [0.15, 0, 1.1]]}, {"site": "Ba", "mean": 2.99, "tensor": [[3.12, 0, 0.27], [0, 2.88, 0], [-0.15, 0, 2.96]]}, {"site": "As", "mean": 1.71, "tensor": [[1.1, 0, 1.86], [0, 1.73, 0], [0.7, 0, 2.28]]}, {"site": "Se1", "mean": -1.89, "tensor": [[-1.67, 0, -1.47], [0, -0.85, 0], [-0.19, 0, -3.15]]}, {"site": "Se2", "mean": -2.01, "tensor": [[-2.08, 0.24, -0.36], [0.62, -2.34, 0.09], [-0.25, 0.22, -1.6]]}]}, "ground_state": {"method": "r²SCAN+rVV10", "program": "our DFT code", "energy_above_hull_meV_per_atom": 78, "magnetic_order": "none"}, "repeats": [{"of": "the electrons' response", "report": ["Electronic permittivity: no result. By our estimate, VASP's finite fields in HSE06 would take longer for this cell and gap than we allow."]}], "notes_on_the_results": {"notes": ["Those differ slightly, which adds to the error of any difference between the runs, and can by itself fail a check.", "The field's k-mesh was a little too coarse. So HSE06's response is corrected by two thirds of the change that r²SCAN shows from that mesh to a converged one, since HSE06's electronic permittivity changed by about that share in our tests. Uncorrected, the mean electronic permittivity is 6.92.", "Where the gap without exact exchange is narrow or closed, as it is here, HSE06's electronic permittivity can be far off.", "The structure's stability wasn't tested in HSE06. In r²SCAN+rVV10 a vibration at Γ is imaginary, at 29i cm⁻¹."]}, "run_times": {"this_property": ["Our DFT code, HSE06 single point (12 atoms, 30 k-points): 40 s on 16 vCPUs (Intel Xeon).", "Our DFT code, HSE06 DFPT permittivity and Born charges with their ground state (12 atoms, 30 k-points): 19 min on 32 vCPUs (Intel Xeon).", "Our DFT code, r²SCAN DFPT permittivity and Born charges with their ground state (12 atoms, 30 k-points): 3.2 min on 16 vCPUs (Intel Xeon).", "Our DFT code, r²SCAN DFPT permittivity and Born charges with their ground state (12 atoms, 75 k-points, further k-points of its own for the field's response): 88 s on 16 vCPUs (Intel Xeon).", "Together these used 12 vCPU-hours."]}}